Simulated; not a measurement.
{"formula": "BaSr2As2", "space_group": "P-3m1", "property": "point defect", "of": {"defect": "Co on Sr's site"}, "method": {"name": "r²SCAN+rVV10 supercell at one k-point, searched from several starting structures in PBEsol, corrected for its size, and set against HSE06's band edges", "program": "VASP 6.6.1, with our DFT code for the band edges and the permittivity, and pydefect 0.10.1 for the correction", "known_error": "Twenty-nine levels of Ti to Cu, nearly all in tetrahedral semiconductors, were 0.2 eV from measured ones on average, but both in gaps of over 3.5 eV were 0.8 too high; formation energies were 0.5 eV off for Schottky and Frenkel pairs, nearly all in halides, and a like calculation of neutral oxygen vacancies was 0.8 eV off."}, "notes": ["Charges from +3 to −3 were calculated, in a supercell of 50 atoms whose images lie 11.9 Å apart. There, at one mean-value k-point, away from Γ, VASP relaxed 43 defect structures with PBEsol, and then, with r²SCAN+rVV10, the best at each charge that the defect held. A relaxation stops, often at its first step in the second functional, once it is predicted to gain under 4 meV more in the first or 8 meV in the second, and that gain is counted. One that runs out of steps may have up to 50 meV left. The size correction (after Kumagai and Oba) uses a static permittivity of 13.6 to 15.8 by axis.", "Where Co has a partly filled d or f shell, its levels are less sure, since r²SCAN misplaces such a shell.", "The remaining notes are on the crystal's structure and ground state.", "The gap in r²SCAN+rVV10 is typically 20 to 30% too narrow, by our tests."], "caution": "Some of these results are doubtful; see the notes after them.", "values": {"host_band_gap_eV": 2.02, "stable_charges": [1, 0, -1], "transition_levels": [{"charges": "+1/0", "above_valence_band_eV": 0.59, "below_conduction_band_eV": 1.43}, {"charges": "0/-1", "above_valence_band_eV": 1.33, "below_conduction_band_eV": 0.69}], "formation_energy_with_fermi_level_at_valence_band_top_eV": {"+3": 1.79, "+2": 1.7, "+1": 1.6, "0": 2.2, "-1": 3.53, "-2": 5.95, "-3": 8.5}, "formation_energy_with_fermi_level_in_mid_gap_eV": 2.2, "growth_for_these_energies": {"favours_the_defect": "most", "chemical_potentials_from_elements_at_0_K_eV": {"Co": 0.0, "Sr": -1.17}, "in_equilibrium_with": ["elemental Co", "solid Ba₃As₂ (structure by analogy)", "solid Sr₃As₂ (structure by analogy)", "solid Ba₅As₄ (structure by analogy)"]}, "unpaired_electrons": {"+1": 4, "0": 3, "-1": 2}, "capture_of_a_carrier": {"charge_before": -1, "captures": "hole", "zero_phonon_line_eV": 1.33, "relaxation_energy_eV": 0.3, "mean_phonon_energy_meV": 16, "huang_rhys_factor": 18.0, "classical_barrier_to_nonradiative_capture_eV": 0.9, "emission_peak_if_radiative_eV": 1.03, "emission_width_at_300_K_eV": 0.3}}, "structure": {"cell": {"a": 5.116, "c": 7.905}, "sites": [["Ba", "1a", 0, 0, 0], ["Sr", "2d", "1/3", "2/3", 0.3496], ["As", "2d", "1/3", "2/3", 0.7591]], "relaxed_in": "r²SCAN+rVV10", "starting_structure": "a calculated one from the Alexandria database"}, "ground_state": {"method": "r²SCAN+rVV10", "program": "our DFT code", "energy_above_hull_meV_per_atom": 2, "magnetic_order": "none"}, "notes_on_the_results": {"notes": ["Aligned by the mean electrostatic potential, HSE06's valence-band top lies 0.21 eV below r²SCAN+rVV10's, and its conduction-band bottom 0.15 eV above r²SCAN+rVV10's, whose gap is 1.67 eV with the supercell's settings. Unless it is said below, a deep level stays put while those edges move, so its depth changes by that edge's shift.", "At a charge of +1, with four unpaired electrons and 80% of the atoms' spin on one Co, it has 3 As at 2.35 Å, where Sr had 4 As at 3.08 to 3.24 Å (of which 1 As is now 4.59 Å away), and lies 0.5 Å off the site, and 2 As atoms have moved 0.7 to 0.9 Å off their sites. At a charge of 0, with three unpaired electrons and 91% of the atoms' spin on one Co, it has 3 As at 2.42 to 2.51 Å, where Sr had 4 As at 3.08 to 3.24 Å (of which 1 As is now 4.53 Å away), and lies 0.5 Å off the site, and one As atom has moved 0.8 Å away from the defect's site. At a charge of −1, with two unpaired electrons and 98% of the atoms' spin on one Co, it has 3 As at 2.57 Å, where Sr had 4 As at 3.08 to 3.24 Å (of which 1 As is now 4.61 Å away), and lies 0.6 Å off the site, and one As atom has moved 0.8 Å away from the defect's site.", "These energies put the crystal 2 meV per atom above its competing phases of other formulas, which is within the functional's error, so it is taken as level with them, which narrows the chemical potentials' range or fixes them.", "At a charge of −1 the defect can capture a hole from the valence-band top, which frees 1.33 eV. The atoms then move, by 3.4 amu^½ Å in mass-weighted distance, and give 0.30 eV to phonons, so the emission peaks at 1.03 eV. Of that relaxation, 0.14 eV is the correction for the cell's size, mostly for the ions' polarisation beyond it. The motion and its forces are only those within the cell. By the forces that set off that motion, the phonons' mean energy is 16 meV, and so the Huang–Rhys factor is 18. That makes the band 0.16 eV wide at half its height in the cold, and 0.30 eV at 300 K. The two states' parabolas cross 0.90 eV up, which is the classical barrier to capture without light. Any error in HSE06's gap passes into these energies. Stiff modes rule the phonons' mean energy, so the Huang–Rhys factor is a lower bound. This isn't the light of a transition within Co's own d or f shells, which wasn't calculated. In our tests in GaN, this method's emission peaks were 0.15 to 0.9 eV too low.", "At a charge of +2, where it isn't stable, the last carriers may be the band's own, which only so small a cell holds near the defect. Only the nearest neighbours are listed, so longer bonds may be left out."]}, "run_times": {"this_property": ["Our DFT code, r²SCAN single point, 2 runs (5 atoms): 7 s (75 k-points) and 9 s (288 k-points) on 4 vCPUs (AMD EPYC).", "Our DFT code, r²SCAN single point with band energies, 4 runs (5 atoms, 75 k-points): from 8 s (bands at 21 k-points) to 12 s (bands at 61 k-points) on 4 vCPUs (AMD EPYC), summing to 38 s.", "Our DFT code, HSE06 single point with band energies (5 atoms, 75 k-points, bands at 3 k-points): 32 s on 16 vCPUs (AMD EPYC).", "Our DFT code, r²SCAN single point with band energies (5 atoms, 144 k-points, bands at 4 k-points): 6 s on 4 vCPUs (AMD EPYC).", "Our DFT code, r²SCAN DFPT Γ-point phonons, permittivity and Born charges with their ground state (5 atoms, 108 k-points, further k-points of its own for the field's response): 24 s on 16 vCPUs (AMD EPYC).", "pydefect, finite-size charge corrections, 46 runs: 2 to 5 s each on 4 vCPUs, summing to 1.9 min.", "Its runs, timed or not, include those on the perfect crystal, and any on an element, but not those behind its hull of competing phases."]}}